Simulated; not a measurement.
{"formula": "CaAg3F6", "space_group": "Cmmm", "property": "refractive index and optical absorption", "method": {"name": "r²SCAN by independent particles, moved to HSE06's gap, without excitons, local fields, phonons or spin–orbit coupling", "program": "dft", "known_error": "We have no test on magnets, and in our tests on 54 other crystals with direct gaps over 1.2 eV, it missed the refractive index measured below the gap by 3% on average."}, "notes": ["The onsets share the error of HSE06's gap. We have no test on such magnets, and in our tests on 44 magnetic insulators of 3d metals HSE06 missed the measured gap by 0.7 eV on average.", "The remaining notes are on the crystal's structure and ground state.", "r²SCAN can choose the wrong magnetic order, or give one to a crystal that really has none."], "caution": "Some of these results are doubtful; see the notes after them.", "values": {"refractive_index_at_long_wavelengths": 2.02, "electronic_permittivity": 4.1, "refractive_index_at_589_nm": 1.05, "refractive_index_at_589_nm_by_polarisation": {"along a": 0.54, "along b": 1.56, "along c": 1.06}, "birefringence_at_long_wavelengths": 0.321, "birefringence_at_589_nm": 1.022, "abbe_number": null, "onset_of_direct_absorption_at_1_per_μm_eV": 1.53, "onset_above_band_gap_eV": 0.0, "onset_of_direct_absorption_at_10_per_μm_eV": 1.64, "direct_absorption_at_589_nm_per_μm": 29, "efficiency_of_an_ideal_solar_cell_0.5_μm_thick_by_direct_absorption_percent": 28.8}, "structure": {"cell": {"a": 7.28, "b": 11.587, "c": 3.736}, "sites": [["Ag", "2a", 0, 0, 0], ["Ag", "4f", 0.25, 0.25, 0.5], ["Ca", "2b", 0.5, 0, 0], ["F", "4j", 0, 0.3825, 0.5], ["F", "8p", 0.2173, 0.1177, 0]], "relaxed_in": "r²SCAN", "starting_structure": "a calculated one from the Alexandria database"}, "ground_state": {"method": "r²SCAN", "program": "dft", "energy_above_hull_meV_per_atom": 62, "magnetic_order": "antiferromagnetic", "kind_of_order_is_decided_in_this_method": false}, "notes_on_the_results": {"notes": ["Every transition is moved up by 1.07 eV, which makes the least direct gap 1.53 eV, as in HSE06. That is also its band gap.", "The transition across r²SCAN's least direct gap is weak: its Kane energy 2|p|²/m is 0.03 eV, as a mean over polarisations (0.00 along a, 0.00 along b and 0.08 along c). No transition at that point up to 3.0 eV higher has a mean Kane energy of 1 eV.", "The polarisations' onsets lie close together: their spread, from where one reaches 1 per μm to where all do, is 0.03 eV.", "Up to 9 eV, the mean ε₂, smoothed by 0.1 eV, has 5 peaks, of which the lowest in energy and the most prominent are 9.0 at 1.8 eV, 1.2 at 2.7 eV, 1.4 at 4.7 eV and 1.9 at 7.9 eV.", "Light of 589 nm lies above the direct gap, so the index there is the real part of a complex one, which we haven't tested and which can change fast with the wavelength. The mean index rises by 0.3809 from 656 to 486 nm, for an Abbe number of 0.0, which doesn't count, since the crystal absorbs at or near those wavelengths.", "The mean indices, the absorption, its onsets and the efficiency are from n and k averaged over the three principal polarisations, whose permittivities are the eigenvalues of the complex tensor. The electronic permittivity is the mean of those eigenvalues in the static limit, and so needn't be the mean index squared. At 589 nm the three polarisations have indices of 0.54, 1.06 and 1.56, and coefficients 4πk/λ of 26, 0.45 and 62 per μm. Where the polarisations differ much, a real film or powder can be far from their mean, depending on its grains' size and orientation. Strong transitions at lower photon energies push at least one polarisation's ε₁ near or below zero there. Local fields and those transitions' lifetimes would move and weaken that resonance, so the values at this wavelength are only rough.", "Sunlight (AM1.5G) offers 27.9 mA/cm² above the band gap of 1.53 eV, of which a film 500 nm thick on a mirror, with no reflection at its front, absorbs 25.5. With only the radiative loss of a perfect absorber with that gap, a film's efficiency would be 28.8%. That is as uncertain as the absorption near the edge.", "At photon energies where a polarisation has a negative ε₁ and an ε₂ under 0.05, it reflects light and hardly absorbs it, so its k counts as zero in the absorption, the onsets and the efficiency.", "The shift exceeds the gap that it corrects, so the strength of the absorption near the edge is uncertain. Where that absorption is strong, the index is uncertain too, even at long wavelengths. In a magnet one shift for all transitions is crude, and those within an ion's own shell, which colour many such crystals, are missing.", "The remaining notes are on the crystal's structure and ground state.", "The magnetic order is undecided, since the lowest states are too close to rank with confidence.", "The gap depends on the order: in r²SCAN and on the same k-points, another state, with a net moment of 1.0 μB per formula unit, has a gap that is 0.25 eV narrower.", "Without a U, the gap in r²SCAN of a compound with moments on an open d shell can be several times too narrow."]}, "run_times": {"this_property": ["HSE06 single point with band energies (20 atoms, 3×3×3 k-mesh, bands at 7 k-points, spin-polarised): 50 s on 16 vCPUs (AMD EPYC).", "r²SCAN single point with independent-particle optics (20 atoms, 128 k-points, 64-point k-mesh for the optics, 185 bands, k·p interpolation between the k-points, spin-polarised): 54 s on 16 vCPUs (AMD EPYC).", "r²SCAN single point with independent-particle optics (20 atoms, 128 k-points, 1 k-point for the optics, 34 empty bands, spin-polarised): 24 s on 16 vCPUs (AMD EPYC).", "Together these used 34 vCPU-minutes."]}}